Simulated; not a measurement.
{"formula": "C16H11N4O3Re", "space_group": "P-1", "property": "electric field gradients and quadrupole couplings", "method": {"name": "r²SCAN+rVV10", "program": "dft", "known_error": "In our tests on 74 crystals, 83 quadrupole couplings of various elements lay typically 10% from the measured ones, and within 25% four times in five, though small ones can be far off."}, "notes": ["The gradients are for atoms at rest. Vzz is the tensor's principal value of largest size. A coupling is the size of eQVzz/h, for the isotope's tabulated quadrupole moment Q (Stone, IAEA, INDC(NDS)-0833, 2021). A site's number counts its element's sites in the structure's order. The gradients are calculated with harder PAW data than usual, which can change the gradients at elements other than Re by about a tenth.", "Spin–orbit coupling is left out, which can move the gradients at and beside Re. In our tests it moved some heavy elements' by next to nothing, and Bi's in Bi₂Se₃ by over half.", "Our tests had no ²H, and no ¹⁴N in a molecule. Where water or a CH₃, NH₃ or NH₄ group turns, a measured coupling is an average, and can be far smaller."], "caution": "Some of these results are doubtful; see the notes after them.", "structure": {"cell": {"a": 7.726, "b": 7.76, "c": 12.419, "alpha": 90.67, "beta": 100.36, "gamma": 92.07}, "sites": [["Re", "2i", 0.0945, 0.3161, 0.3423], ["C", "2i", 0.02, 0.779, 0.5454], ["C", "2i", 0.0266, 1, 0.1915], ["C", "2i", 0.0579, 0.117, 0.8884], ["C", "2i", 0.0632, 0.4989, 0.6804], ["C", "2i", 0.1477, 0.4485, 0.1094], ["C", "2i", 0.2068, 0.8163, 0.8458], ["C", "2i", 0.2055, 0.9802, 0.2522], ["C", "2i", 0.2193, 0.0782, 0.9502], ["C", "2i", 0.2437, 0.455, 0.4519], ["C", "2i", 0.2929, 0.9232, 0.9298], ["C", "2i", 0.3135, 0.8515, 0.2274], ["C", "2i", 0.4013, 0.43, 0.2147], ["C", "2i", 0.4244, 0.4861, 0.1134], ["C", "2i", 0.4325, 0.1, 0.3826], ["C", "2i", 0.4527, 0.023, 0.6395], ["C", "2i", 0.4867, 0.8503, 0.2818], ["O", "2i", 0.0886, 0.8343, 0.4769], ["O", "2i", 0.1584, 0.3872, 0.7012], ["O", "2i", 0.3312, 0.5395, 0.5194], ["N", "2i", 0.051, 0.8532, 0.7857], ["N", "2i", 0.2239, 0.406, 0.2119], ["N", "2i", 0.2629, 0.4979, 0.0465], ["N", "2i", 0.2652, 0.1028, 0.3301], ["H", "2i", 0.0026, 0.7636, 0.0964], ["H", "2i", 0.0062, 0.4423, 0.0824], ["H", "2i", 0.2624, 0.6963, 0.8268], ["H", "2i", 0.2835, 0.1686, 1.0135], ["H", "2i", 0.2649, 0.755, 0.1646], ["H", "2i", 0.3184, 0.0183, 0.5951], ["H", "2i", 0.4146, 0.8815, 0.9779], ["H", "2i", 0.4276, 0.2478, 0.7378], ["H", "2i", 0.4537, 0.4804, 0.914], ["H", "2i", 0.475, 0.2014, 0.4432], ["H", "2i", 0.4965, 0.4109, 0.2882]], "relaxed_in": "r²SCAN+rVV10", "starting_structure": "a measured one from the Crystallography Open Database"}, "values": {"sites": {"Re": {"Vzz_1e21_V_per_m2": 8.26, "asymmetry": 0.97, "Vzz_axis": "at 44° to its shortest bond (to C)", "isotope": "187Re", "quadrupole_coupling_size_MHz": 387, "highest_NQR_line_MHz": 103}, "C1": {"Vzz_1e21_V_per_m2": -7.3, "asymmetry": 0.02}, "C2": {"Vzz_1e21_V_per_m2": 2.79, "asymmetry": 0.93}, "C3": {"Vzz_1e21_V_per_m2": 3.79, "asymmetry": 0.16}, "C4": {"Vzz_1e21_V_per_m2": -7.26, "asymmetry": 0.03}, "C5": {"Vzz_1e21_V_per_m2": -2.04, "asymmetry": 0.48}, "C6": {"Vzz_1e21_V_per_m2": 3.72, "asymmetry": 0.8}, "C7": {"Vzz_1e21_V_per_m2": 2.78, "asymmetry": 0.94}, "C8": {"Vzz_1e21_V_per_m2": 4.56, "asymmetry": 0.02}, "C9": {"Vzz_1e21_V_per_m2": -7.28, "asymmetry": 0.0}, "C10": {"Vzz_1e21_V_per_m2": 3.77, "asymmetry": 0.07}, "C11": {"Vzz_1e21_V_per_m2": 3.94, "asymmetry": 0.17}, "C12": {"Vzz_1e21_V_per_m2": -2.32, "asymmetry": 0.19}, "C13": {"Vzz_1e21_V_per_m2": -2.19, "asymmetry": 0.63}, "C14": {"Vzz_1e21_V_per_m2": 3.65, "asymmetry": 0.8}, "C15": {"Vzz_1e21_V_per_m2": 3.83, "asymmetry": 0.09}, "C16": {"Vzz_1e21_V_per_m2": 4.85, "asymmetry": 0.07}, "O1": {"Vzz_1e21_V_per_m2": -0.48, "asymmetry": 0.61, "isotope": "17O", "quadrupole_coupling_size_MHz": 0.295, "highest_NQR_line_MHz": 0.083}, "O2": {"Vzz_1e21_V_per_m2": -0.58, "asymmetry": 0.76, "isotope": "17O", "quadrupole_coupling_size_MHz": 0.36, "highest_NQR_line_MHz": 0.099}, "O3": {"Vzz_1e21_V_per_m2": 0.55, "asymmetry": 0.57, "isotope": "17O", "quadrupole_coupling_size_MHz": 0.341, "highest_NQR_line_MHz": 0.097}, "N1": {"Vzz_1e21_V_per_m2": -5.42, "asymmetry": 0.04, "isotope": "14N", "quadrupole_coupling_size_MHz": 2.68, "highest_NQR_line_MHz": 2.04}, "N2": {"Vzz_1e21_V_per_m2": 3.05, "asymmetry": 0.84, "isotope": "14N", "quadrupole_coupling_size_MHz": 1.51, "highest_NQR_line_MHz": 1.45}, "N3": {"Vzz_1e21_V_per_m2": -7.49, "asymmetry": 0.05, "isotope": "14N", "quadrupole_coupling_size_MHz": 3.7, "highest_NQR_line_MHz": 2.82}, "N4": {"Vzz_1e21_V_per_m2": -5.29, "asymmetry": 0.05, "isotope": "14N", "quadrupole_coupling_size_MHz": 2.61, "highest_NQR_line_MHz": 1.99}, "H1": {"Vzz_1e21_V_per_m2": 2.73, "asymmetry": 0.07, "isotope": "2H", "quadrupole_coupling_size_MHz": 0.188, "highest_NQR_line_MHz": 0.144}, "H2": {"Vzz_1e21_V_per_m2": 2.66, "asymmetry": 0.13, "isotope": "2H", "quadrupole_coupling_size_MHz": 0.184, "highest_NQR_line_MHz": 0.144}, "H3": {"Vzz_1e21_V_per_m2": 2.74, "asymmetry": 0.09, "isotope": "2H", "quadrupole_coupling_size_MHz": 0.189, "highest_NQR_line_MHz": 0.146}, "H4": {"Vzz_1e21_V_per_m2": 2.68, "asymmetry": 0.04, "isotope": "2H", "quadrupole_coupling_size_MHz": 0.185, "highest_NQR_line_MHz": 0.141}, "H5": {"Vzz_1e21_V_per_m2": 2.7, "asymmetry": 0.07, "isotope": "2H", "quadrupole_coupling_size_MHz": 0.186, "highest_NQR_line_MHz": 0.143}, "H6": {"Vzz_1e21_V_per_m2": 2.75, "asymmetry": 0.05, "isotope": "2H", "quadrupole_coupling_size_MHz": 0.19, "highest_NQR_line_MHz": 0.145}, "H7": {"Vzz_1e21_V_per_m2": 2.81, "asymmetry": 0.06, "isotope": "2H", "quadrupole_coupling_size_MHz": 0.194, "highest_NQR_line_MHz": 0.148}, "H8": {"Vzz_1e21_V_per_m2": 2.72, "asymmetry": 0.03, "isotope": "2H", "quadrupole_coupling_size_MHz": 0.188, "highest_NQR_line_MHz": 0.143}, "H9": {"Vzz_1e21_V_per_m2": 2.74, "asymmetry": 0.1, "isotope": "2H", "quadrupole_coupling_size_MHz": 0.189, "highest_NQR_line_MHz": 0.147}, "H10": {"Vzz_1e21_V_per_m2": 2.69, "asymmetry": 0.08, "isotope": "2H", "quadrupole_coupling_size_MHz": 0.186, "highest_NQR_line_MHz": 0.143}, "H11": {"Vzz_1e21_V_per_m2": 2.86, "asymmetry": 0.1, "isotope": "2H", "quadrupole_coupling_size_MHz": 0.198, "highest_NQR_line_MHz": 0.153}}}, "ground_state": {"method": "r²SCAN+rVV10", "program": "dft", "energy_above_hull_meV_per_atom": 215, "magnetic_order": "none"}, "notes_on_the_results": {"notes": ["By Löwdin's projections, Re's d orbitals hold 5.80 electrons, and dxy + dx²−y² − (dxz + dyz)/2 − dz² is −0.12, with z along the axis of Vzz. These counts move charge from anions to cations, so they compare only between sites with like neighbours, and to about 0.03 electron. A positive imbalance makes Vzz more positive, but uneven p orbitals, which aren't counted, often outweigh it.", "Where the asymmetry is near 1, Vzz's sign and axis say little.", "The remaining notes are on the crystal's structure and ground state.", "In our tests on crystals of molecules, so narrow a gap in r²SCAN+rVV10 was typically 25 to 40% narrower than HSE06's."]}, "run_times": {"this_property": ["r²SCAN+rVV10 single point with electric field gradients (70 atoms, 60 k-points, 800 eV cutoff): 3.3 min on 16 vCPUs (Intel Xeon).", "r²SCAN+rVV10 single point (70 atoms, 60 k-points): 2.1 min on 16 vCPUs (Intel Xeon).", "Together these used 87 vCPU-minutes."]}}